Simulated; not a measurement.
{"formula": "NiPtF2", "space_group": "R-3m", "property": "surface energy and work function", "of": {"face": "(0 1 -1 11)", "terminations": ["F, with Ni at 0.26 Å beneath it as cut", "Pt, with F at 0.58 Å beneath it as cut"]}, "method": {"name": "r²SCAN+rVV10 on a slab", "program": "dft", "known_error": "In our r²SCAN tests on four faces of Fe and Ni, work functions were 0.25 to 1.0 eV too low, and Fe's mean surface energy matched measurement; other magnets' are untested."}, "notes": ["The slab was started in the crystal's magnetic order, and no other was tried at the face.", "The surface stress is rough: in our test on one face of a metal, it went from 0.8 to 1.9 N/m with the mesh and the thickness.", "Layers, chains or molecules can stay where the learned potential left them, with forces under the limit, so the outer atoms' moves are unsure.", "The moments are sizes, for each element's outermost atoms, however deep those lie. Each is within a sphere whose radius is about 0.4 of its atom's shortest bond, so a change in that bond at the face changes the value by that alone.", "The cut breaks 5.9 Ni–F (1.96 Å) and 5.9 Pt–Pt (2.75 Å) bonds per nm², for the two new faces together.", "The slab's two sides differ, so its energy and stress are their means, and any pair of numbers is in the order of the terminations.", "In r²SCAN+U+rVV10 (U = 2.4 eV on Ni) the crystal is a metal. Here it's relaxed and cut without the U, which our slabs keep only for closed shells, or for magnets with a clear gap. The slab's d or f electrons may still have settled in other orbitals than the crystal's, which isn't checked directly.", "The slab's atoms weren't shaken in DFT, so any distortion that orders the orbitals at the face may have been missed. In our tests with a U on six faces whose ions have a choice of orbitals, shaking lowered two surface energies, by 12 and 23%.", "The slab is bare and stoichiometric. A learned potential (PET-OMat) chose its cut and starting positions, from which r²SCAN+rVV10 relaxed it, with its middle held. A reconstruction may have been missed, and no other thickness was tried.", "The values leave out spin–orbit coupling.", "The remaining notes are on the crystal's structure and ground state.", "Without a U, r²SCAN+rVV10 can turn an insulating oxide or halide with moments into a metal.", "The magnetic orders were compared without spin–orbit coupling, which is strong on Pt, and can change which is lowest.", "r²SCAN+rVV10 can give a metal moments that are too large, or that the real one lacks, and can choose the wrong order."], "caution": "Some of these results are doubtful; see the notes after them.", "structure": {"cell": {"a": 2.75, "c": 25.954}, "sites": [["Ni", "3a", 0, 0, 0], ["Pt", "3b", 0, 0, 0.5], ["F", "6c", 0, 0, 0.3776]], "relaxed_in": "r²SCAN+rVV10", "starting_structure": "a calculated one from the Alexandria database", "slab": {"atoms": 28, "thickness_A": 11.7, "surface_cell": {"a": 2.75, "b": 12.37, "gamma": 83.6}}}, "values": {"mean_surface_energy_J_per_m2": 0.3, "work_function_eV": [5.15, 5.32], "mean_tensile_surface_stress_averaged_over_directions_N_per_m": -1.0, "outer_atoms_move_out_from_slab_middle_A": [{"F": -0.01}, {"Pt": -1.02}], "moment_within_spheres_of_topmost_atoms_μB": [{"Ni": 1.65, "Pt": 0.42}, {"Ni": 1.65, "Pt": 0.36}], "their_moment_within_spheres_in_the_crystal_μB": [{"Ni": 1.67, "Pt": 0.5}, {"Ni": 1.67, "Pt": 0.5}]}, "ground_state": {"method": "r²SCAN+rVV10", "program": "dft", "energy_above_hull_meV_per_atom": 527, "magnetic_order": "ferromagnetic", "kind_of_order_is_decided_in_this_method": false}, "notes_on_the_results": {"notes": ["Relaxing moves Pt atoms by up to 1.1 Å, so the values are of a face that has rearranged, and may no longer end as it was cut.", "Another cut of this face gives 0.3 J/m².", "The remaining notes are on the crystal's structure and ground state.", "The magnetic order is undecided, since the lowest states are too close to rank with confidence."]}, "run_times": {"this_property": ["The learned potential PET-OMat, first guess at the structure, which DFT may not use (4 atoms): 7 s on 4 vCPUs (Intel Xeon).", "The learned potential PET-OMat, screening and relaxations of candidate slabs, 3 runs (at most 96 atoms): from 28 s (1 face) to 4.0 min (13 faces) on 16 vCPUs (AMD EPYC), summing to 6.6 min.", "r²SCAN+rVV10 relaxation in a fixed cell, 4 runs (spin-polarised, cell with vacuum): from 15 s (8 atoms, 196 k-points, 5 steps) to 4.5 min (56 atoms, 28 k-points, 7 steps) on 16 vCPUs (AMD EPYC), summing to 10 min.", "r²SCAN+rVV10 single point, 8 runs (spin-polarised): from 11 s (8 atoms, 400 k-points, cell with vacuum) to 5.4 min (56 atoms, 60 k-points, cell with vacuum) on 16 vCPUs, summing to 18 min.", "Together these used 9.2 vCPU-hours.", "These runs were for 4 cuts of its faces together."]}}